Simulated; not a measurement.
{"formula": "Sr4GeTe5", "space_group": "I4", "property": "second-order optical susceptibility", "method": {"name": "r²SCAN perturbation theory to third order, for the electrons at low frequency with the ions held, on the structure from r²SCAN+rVV10", "program": "The DFT code, with our own scripts for the figures over directions", "known_error": "In our tests on 17 crystals with gaps over 1.5 eV in r²SCAN, a main entry was typically 15% from the one measured with infrared light and at worst 3 times it, in NaNO₂, and small entries were far rougher."}, "notes": ["The response has local fields but no excitons, and keeps r²SCAN's own gap, which is about 2.3 eV on its k-mesh, though a mesh can miss the band edges.", "d is half of χ⁽²⁾, in Voigt's notation with x, y and z along a, b and c. Symmetry, and Kleinman's at low frequency, gives the entries that aren't listed, and all change sign in the inverted crystal.", "A powder's d is Kurtz and Perry's root mean square over orientations, which ignores phase matching. The largest d is a size, without its sign.", "The values leave out spin–orbit coupling.", "The remaining notes are on the crystal's structure and ground state.", "The gap in r²SCAN+rVV10 is typically 20 to 30% too narrow, by our tests.", "With spin–orbit coupling a gap in r²SCAN+rVV10 is usually too narrow, so it needn't be nearer the real one than the gap without."], "values": {"powder_d_pm_per_V": 20.9, "largest_d_with_pump_and_harmonic_polarised_alike_pm_per_V": 33.2, "light_polarised_for_that_d": "along c", "d_pm_per_V": {"d33": 33.2, "d31": 12.0}, "refractive_indices_for_light_polarised": {"across c": 2.642, "along c": 2.504}, "miller_ratio_pm_per_V": 0.11}, "structure": {"cell": {"a": 10.361, "c": 6.616}, "sites": [["Sr", "8c", 0.0971, 0.301, 0], ["Ge", "2a", 0, 0, 0.4568], ["Te", "2a", 0, 0, 0.0395], ["Te", "8c", 0.0957, 0.2864, 0.4991]], "relaxed_in": "r²SCAN+rVV10", "starting_structure": "a calculated one from the Alexandria database"}, "ground_state": {"method": "r²SCAN+rVV10", "program": "dft", "energy_above_hull_meV_per_atom": 57, "magnetic_order": "none"}, "notes_on_the_results": {"notes": ["Miller's ratio is the powder's d over the cube of the mean linear susceptibility. The run bounds its own numerical error at 0.02 pm/V in an entry of d."]}, "run_times": {"this_property": ["r²SCAN DFPT Raman tensors and χ⁽²⁾ with their ground state (10 atoms, 4×4×4 k-mesh, 6×6×6 k-mesh for the density and further k-points of its own for the field's response): 3.5 min on 16 vCPUs (AMD EPYC)."]}}